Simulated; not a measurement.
{"formula": "FeSbO2Cl", "space_group": "P1", "property": "Mössbauer parameters", "of": {"nucleus": "121Sb"}, "method": {"name": "r²SCAN+rVV10", "program": "dft", "known_error": "In our tests its isomer shifts missed 16 measured ones by 0.5 mm/s on average, and its quadrupole couplings missed 83 measured ones of various elements, three of them Sb's, by 10% in the median."}, "notes": ["The hyperfine field rests on the calculated magnetic order, leaves out its orbital and dipolar parts, and isn't given as a value. At Sb in Pd₂MnSb it was 15% too large (Phys. Rev. C 13, OSTI 7362589).", "The isomer shift is against InSb, from the density at the nucleus by a straight line that is fitted to the measured shifts of 16 sites. In our tests that line put InSb itself at +0.47 mm/s, and not at zero. How well it ranks similar crystals hasn't been tested.", "Spin–orbit coupling is left out, which can move the gradients at and beside Sb. In our tests it moved some heavy elements' by next to nothing, and Bi's in Bi₂Se₃ by over half.", "The gradients are those of the magnetic state, whose order, uneven filling of the orbitals or slight distortion can give a site a gradient or an asymmetry that the structure's symmetry forbids.", "The remaining notes are on the crystal's structure and ground state.", "In our tests on oxides, the gap in r²SCAN with a U missed measured ones by 0.5 eV on average, and was about as often too wide as too narrow.", "r²SCAN+U+rVV10 can choose the wrong magnetic order, or give one to a crystal that really has none.", "With a U, an order of the d orbitals can distort a crystal far more than it really does."], "caution": "The crystal's structure or ground state is in some doubt; see the notes after the results.", "structure": {"cell": {"a": 3.823, "b": 5.776, "c": 7.473, "alpha": 103.87, "beta": 90.15, "gamma": 90.25}, "sites": [["Fe", "1a", 0, 0, 0], ["Fe", "1a", 0.4952, 0.6642, 0.1476], ["Sb", "1a", 0.4887, 0.6445, 0.6716], ["Sb", "1a", 0.9902, 0.0194, 0.4766], ["O", "1a", 0.488, 0.847, 0.9322], ["O", "1a", 0.4886, 0.8578, 0.4753], ["O", "1a", 0.985, 0.8167, 0.2164], ["O", "1a", 0.9894, 0.8064, 0.6737], ["Cl", "1a", 0.4802, 0.2929, 0.2474], ["Cl", "1a", 0.9821, 0.3709, 0.9002]], "relaxed_in": "r²SCAN+U+rVV10 (U = 2.5 eV on Fe)", "starting_structure": "a calculated one from the Alexandria database"}, "values": {"sites": {"Sb1": {"isomer_shift_mm_per_s": -4.55, "quadrupole_coupling_mm_per_s": 13.88, "Vzz_1e21_V_per_m2": -31.7, "asymmetry": 0.14, "Vzz_axis": "at 42° to its shortest bond (to O)", "contact_hyperfine_field_T": null}, "Sb2": {"isomer_shift_mm_per_s": -4.54, "quadrupole_coupling_mm_per_s": 13.97, "Vzz_1e21_V_per_m2": -31.9, "asymmetry": 0.13, "Vzz_axis": "at 41° to its shortest bond (to O)", "contact_hyperfine_field_T": null}}, "mean_isomer_shift_mm_per_s": -4.55}, "ground_state": {"method": "r²SCAN+U+rVV10", "program": "dft", "energy_above_hull_meV_per_atom": 28, "magnetic_order": "antiferromagnetic"}, "notes_on_the_results": {"notes": ["The parameters are for atoms at rest. Velocities are for the γ ray of 37.13 keV. They are calculated without the U, on the structure and in the magnetic order that r²SCAN+U+rVV10 gave. The coupling is eQVzz, for the ground level's tabulated quadrupole moment Q of −543 mb (Stone, IAEA, INDC(NDS)-0833, 2021). A site's number counts its element's sites in the structure's order.", "At Sb1 the calculation gives a contact hyperfine field of size 2.0 T.", "At Sb2 the calculation gives a contact hyperfine field of size 1.1 T.", "By Löwdin's projections, Sb1's valence shell holds 1.73 s and 1.92 p electrons, of which the p orbital along the axis of Vzz holds 0.83 electrons, and the two across it 0.55 each on average; Sb2's valence shell holds 1.73 s and 1.92 p electrons, of which the p orbital along the axis of Vzz holds 0.83 electrons, and the two across it 0.55 each on average. These counts move charge from anions to cations, so they compare only between sites with like neighbours, and to about 0.03 electron. In our tests such counts followed large changes of a gradient, but not always those of about 10%. In a few test crystals an s electron was worth about −19 mm/s of shift, and a p electron +1.", "The remaining notes are on the crystal's structure and ground state.", "The crystal's structure is within 0.1 Å of space group P2_1.", "The crystal's relaxation began in space group P2_1/m with 10 atoms in the primitive cell, and didn't keep that symmetry.", "The electrons with a U may settle in several states, and this is the lowest that a search found in this cell."]}, "run_times": {"this_property": ["r²SCAN+rVV10 single point, 3 runs (20 atoms, spin-polarised): from 68 s (36 k-points) to 4.8 min (140 k-points) on 16 vCPUs (Intel Xeon), summing to 10 min.", "r²SCAN+rVV10 single point with electric field gradients (20 atoms, 140 k-points, spin-polarised): 3.2 min on 16 vCPUs (Intel Xeon).", "Together these used 3.7 vCPU-hours."]}}